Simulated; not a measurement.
{"formula": "MgNi6Si6", "space_group": "P6/mmm", "property": "shifts of the vibrations at Γ with pressure", "method": {"name": "harmonic modes at Γ, from force constants by perturbation theory in r²SCAN, in cells with 2% less and more volume, with the shape and atoms relaxed", "program": "The DFT code, with our own scripts for the modes and their slopes", "known_error": "In our only test on a metal, Sb, the slope was nearly twice the measured one, while in 14 insulators without moments, half of 62 measured slopes, all under 10 cm⁻¹ per GPa, were met within 0.4."}, "notes": ["A Grüneisen parameter is −d ln ν/d ln V, and a slope is that times the frequency over the bulk modulus, both at zero pressure and 0 K.", "A line whose frequency is imaginary or zero is given no shift.", "In our tests, two codes' Grüneisen parameters differed by up to 0.15 for lines above 170 cm⁻¹, and mostly by up to 0.4 for those from 90 to 150, and none under 90 was compared. For a line near 90 cm⁻¹ that pressure softens fast, they were −5.9 and −4.4.", "A negative frequency is an imaginary one.", "The k-points can move a metal's low modes far: in our tests a denser mesh raised one by half in one metal, and made a large imaginary one real in another."], "caution": "Some of these results are doubtful; see the notes after them.", "structure": {"cell": {"a": 4.856, "c": 7.593}, "sites": [["Mg", "1a", 0, 0, 0], ["Ni", "6i", 0.5, 0, 0.2505], ["Si", "2c", "1/3", "2/3", 0], ["Si", "2d", "1/3", "2/3", 0.5], ["Si", "2e", 0, 0, 0.3462]], "relaxed_in": "r²SCAN", "starting_structure": "a calculated one from the Materials Project"}, "values": {"highest_mode_slope_cm-1_per_GPa": null, "highest_mode_gruneisen_parameter": null, "least_gruneisen_parameter_of_modes_from_50_cm-1": null, "modes": [{"frequency_cm-1": -100, "symmetry": "B2g", "allowed_in": "neither Raman nor infrared", "gruneisen_parameter": null, "slope_cm-1_per_GPa": null, "kinetic_energy_and_motion": "Ni 100%"}, {"frequency_cm-1": -56, "symmetry": "B1u", "allowed_in": "neither Raman nor infrared", "gruneisen_parameter": null, "slope_cm-1_per_GPa": null, "kinetic_energy_and_motion": "Ni 100%"}, {"frequency_cm-1": 106, "symmetry": "E2g", "allowed_in": "Raman", "gruneisen_parameter": null, "slope_cm-1_per_GPa": null, "kinetic_energy_and_motion": "Ni 77%, Si 23%"}, {"frequency_cm-1": 115, "symmetry": "E2u", "allowed_in": "neither Raman nor infrared", "gruneisen_parameter": null, "slope_cm-1_per_GPa": null, "kinetic_energy_and_motion": "Ni 100%"}, {"frequency_cm-1": 123, "symmetry": "E1g", "allowed_in": "Raman", "gruneisen_parameter": null, "slope_cm-1_per_GPa": null, "kinetic_energy_and_motion": "Ni 89%"}, {"frequency_cm-1": 140, "symmetry": "E1u", "allowed_in": "infrared", "gruneisen_parameter": null, "slope_cm-1_per_GPa": null, "kinetic_energy_and_motion": "Mg 56%, Si 40%"}, {"frequency_cm-1": 149, "symmetry": "A2u", "allowed_in": "infrared", "gruneisen_parameter": null, "slope_cm-1_per_GPa": null, "kinetic_energy_and_motion": "Mg 48%, Si 41%"}, {"frequency_cm-1": 191, "symmetry": "E1g", "allowed_in": "Raman", "gruneisen_parameter": null, "slope_cm-1_per_GPa": null, "kinetic_energy_and_motion": "Si 89%; stretches Ni–Si"}, {"frequency_cm-1": 203, "symmetry": "E1u", "allowed_in": "infrared", "gruneisen_parameter": null, "slope_cm-1_per_GPa": null, "kinetic_energy_and_motion": "Si 67%, Ni 29%; stretches Ni–Si"}, {"frequency_cm-1": 215, "symmetry": "E1u", "allowed_in": "infrared", "gruneisen_parameter": null, "slope_cm-1_per_GPa": null, "kinetic_energy_and_motion": "Si 92%"}, {"frequency_cm-1": 227, "symmetry": "A1g", "allowed_in": "Raman", "gruneisen_parameter": null, "slope_cm-1_per_GPa": null, "kinetic_energy_and_motion": "Ni 100%"}, {"frequency_cm-1": 274, "symmetry": "E2g", "allowed_in": "Raman", "gruneisen_parameter": null, "slope_cm-1_per_GPa": null, "kinetic_energy_and_motion": "Si 87%"}, {"frequency_cm-1": 295, "symmetry": "E1u", "allowed_in": "infrared", "gruneisen_parameter": null, "slope_cm-1_per_GPa": null, "kinetic_energy_and_motion": "Ni 68%, Si 18%"}, {"frequency_cm-1": 296, "symmetry": "E1g", "allowed_in": "Raman", "gruneisen_parameter": null, "slope_cm-1_per_GPa": null, "kinetic_energy_and_motion": "Ni 100%"}, {"frequency_cm-1": 308, "symmetry": "E2g", "allowed_in": "Raman", "gruneisen_parameter": null, "slope_cm-1_per_GPa": null, "kinetic_energy_and_motion": "Si 90%"}, {"frequency_cm-1": 327, "symmetry": "E1u", "allowed_in": "infrared", "gruneisen_parameter": null, "slope_cm-1_per_GPa": null, "kinetic_energy_and_motion": "Si 53%, Ni 26%, Mg 21%"}, {"frequency_cm-1": 329, "symmetry": "B1g", "allowed_in": "neither Raman nor infrared", "gruneisen_parameter": null, "slope_cm-1_per_GPa": null, "kinetic_energy_and_motion": "Si 57%, Ni 43%"}, {"frequency_cm-1": 352, "symmetry": "A2u", "allowed_in": "infrared", "gruneisen_parameter": null, "slope_cm-1_per_GPa": null, "kinetic_energy_and_motion": "Si 56%, Mg 42%"}, {"frequency_cm-1": 391, "symmetry": "B1g", "allowed_in": "neither Raman nor infrared", "gruneisen_parameter": null, "slope_cm-1_per_GPa": null, "kinetic_energy_and_motion": "Si 100%; stretches Ni–Si"}, {"frequency_cm-1": 400, "symmetry": "A2u", "allowed_in": "infrared", "gruneisen_parameter": null, "slope_cm-1_per_GPa": null, "kinetic_energy_and_motion": "Si 76%, Ni 23%; stretches Ni–Si"}, {"frequency_cm-1": 400, "symmetry": "B2u", "allowed_in": "neither Raman nor infrared", "gruneisen_parameter": null, "slope_cm-1_per_GPa": null, "kinetic_energy_and_motion": "Ni 100%"}, {"frequency_cm-1": 425, "symmetry": "A2u", "allowed_in": "infrared", "gruneisen_parameter": null, "slope_cm-1_per_GPa": null, "kinetic_energy_and_motion": "Si 95%; stretches Ni–Si"}, {"frequency_cm-1": 447, "symmetry": "B1g", "allowed_in": "neither Raman nor infrared", "gruneisen_parameter": null, "slope_cm-1_per_GPa": null, "kinetic_energy_and_motion": "Ni 57%, Si 43%; stretches Ni–Si"}, {"frequency_cm-1": 492, "symmetry": "A1g", "allowed_in": "Raman", "gruneisen_parameter": null, "slope_cm-1_per_GPa": null, "kinetic_energy_and_motion": "Si 100%; stretches Si–Si"}], "bulk_modulus_GPa": 178, "percent_change_of_axes_for_1_percent_of_volume": {"a": 0.39, "c": 0.23}}, "ground_state": {"method": "r²SCAN", "program": "dft", "energy_above_hull_meV_per_atom": 65, "magnetic_order": "none"}, "notes_on_the_results": {"notes": ["If it's really a metal, free electrons largely hide the infrared lines.", "An imaginary frequency means that in r²SCAN the crystal would distort along that vibration. Moving the atoms along the vibration at 100i cm⁻¹ would lower the space group to P-31m.", "No shift counts as a value, since the structure is unstable as calculated.", "Its harmonic spectrum, by frozen waves, has a mode of 100i cm⁻¹ at Γ, so the crystal may distort at 0 K, and all of this is for the undistorted structure."]}, "run_times": {"this_property": ["r²SCAN relaxation in a fixed cell, 5 runs (13 atoms, 700 k-points): from 6 s (1 step) to 11 s (4 steps) on 16 vCPUs, summing to 40 s.", "r²SCAN DFPT Γ-point phonons with their ground state, 3 runs (13 atoms, 700 k-points): 17 to 19 min each on 16 vCPUs (AMD EPYC), summing to 54 min.", "Together these used 15 vCPU-hours."]}}